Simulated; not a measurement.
{"formula": "Na2MgB4N4H20", "space_group": "I4_1/a", "property": "refractive index and optical absorption", "method": {"name": "r²SCAN by independent particles, moved to HSE06's gap, without excitons, local fields, phonons or spin–orbit coupling", "program": "dft", "known_error": "In our tests on 54 crystals with direct gaps over 1.2 eV, it missed the refractive index measured below the gap by 3% on average, while Abbe numbers were about a quarter too high, and absorption near the edge was often only half the measured."}, "notes": ["The onsets share the error of HSE06's gap. In our tests on 19 crystals other than halides to which it gave over 6 eV, HSE06 missed the measured gap, mostly an edge of absorption, by 0.65 eV on average, and was usually too narrow.", "The remaining notes are on the crystal's structure and ground state.", "The gap in r²SCAN is typically 20 to 30% too narrow, by our tests."], "values": {"refractive_index_at_long_wavelengths": 1.56, "electronic_permittivity": 2.42, "refractive_index_at_589_nm": 1.57, "refractive_index_at_589_nm_by_polarisation": {"across c": 1.57, "along c": 1.58}, "birefringence_at_long_wavelengths": 0.009, "birefringence_at_589_nm": 0.009, "abbe_number": 52, "onset_of_direct_absorption_at_1_per_μm_eV": 6.86, "onset_above_band_gap_eV": 0.33, "onset_of_direct_absorption_at_10_per_μm_eV": 7.46, "direct_absorption_at_589_nm_per_μm": 0, "efficiency_of_an_ideal_solar_cell_0.5_μm_thick_by_direct_absorption_percent": 0.0}, "structure": {"origin_choice": 2, "cell": {"a": 9.368, "c": 12.299}, "sites": [["Na", "8c", 0, 0, 0], ["Mg", "4b", 0, 0.25, 0.625], ["B", "16f", 0.0444, 0.0049, 0.2288], ["N", "16f", 0.1302, 0.3769, 0.7221], ["H", "16f", -0.0115, 0.4081, 0.2992], ["H", "16f", 0.0675, 0.0831, 0.4646], ["H", "16f", 0.0653, 0.0417, 0.8122], ["H", "16f", 0.1126, 0.0684, 0.158], ["H", "16f", 0.1612, 0.0302, 0.5667]], "relaxed_in": "r²SCAN", "starting_structure": "a measured one from the Crystallography Open Database"}, "ground_state": {"method": "r²SCAN", "program": "dft", "energy_above_hull_meV_per_atom": 37, "magnetic_order": "none"}, "notes_on_the_results": {"notes": ["Every transition is moved up by 0.93 eV, which makes the least direct gap 6.58 eV, as in HSE06. The band gap in HSE06 is 6.52 eV, and without phonons nothing is absorbed between the two.", "The transition across r²SCAN's least direct gap, at Γ, is forbidden or nearly so: its Kane energy 2|p|²/m is under 0.01 eV. The first transition at that point whose mean Kane energy is 1 eV or more lies 1.61 eV higher.", "The polarisations' onsets lie close together: their spread, from where one reaches 1 per μm to where all do, is 0.07 eV.", "Up to 14 eV, the mean ε₂, smoothed, has peaks of 3.3 at 10.3 eV and 3.0 at 12.7 eV."]}, "run_times": {"this_property": ["HSE06 single point with band energies (62 atoms, 2×2×2 k-mesh, bands at 2 k-points): 20 s on 16 vCPUs (AMD EPYC).", "r²SCAN single point with independent-particle optics, 2 runs (62 atoms, 3×3×3 k-mesh): 11 s (1 k-point for the optics, 103 empty bands) and 2.5 min (147 empty bands) on 16 vCPUs (AMD EPYC).", "Together these used 49 vCPU-minutes."]}}